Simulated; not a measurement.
{"formula": "Cs2CdVBr6", "space_group": "Fm-3m", "property": "magnetic ground state among collinear orders", "method": {"name": "r²SCAN+U+rVV10 (U = 1 eV on V)", "program": "dft", "known_error": "On oxides and halides with a U in our tests, it told rightly whether a magnet has a net moment or is an antiferromagnet in 158 of 184, missed measured ordered moments by 0.3 μB on average, and gave an order to 10 of 11 that really have none. Its competing phases and elements may have used any of our builds. Put on one zero, their energies agreed within 0.13 meV per atom in nine of ten, but about one magnetic run in fifty ended in another state."}, "notes": ["The moments are spins alone, and a site's is that within a sphere whose radius is about 0.4 of its atom's shortest bond.", "In our tests on five chlorides and bromides, the gap in r²SCAN with a U was up to 1.5 eV too narrow."], "caution": "Some of these results are doubtful; see the notes after them.", "structure": {"cell": {"a": 10.813}, "sites": [["Cs", "8c", 0.25, 0.25, 0.25], ["Cd", "4a", 0, 0, 0], ["V", "4b", 0.5, 0.5, 0.5], ["Br", "24e", 0.2543, 0, 0]], "relaxed_in": "r²SCAN+U+rVV10 (U = 1 eV on V)", "starting_structure": "a calculated one from the Alexandria database"}, "values": {"magnetic_order": "antiferromagnetic", "kind_of_order_is_decided_in_this_method": true, "net_moment_μB_per_formula_unit": 0.0, "site_moments_μB": {"V": [2.6, -2.6]}, "list_of_orders": [{"order": "the ground state's order (spins opposed in 2/3 of the V–V pairs at 7.65 Å)", "energy_meV_per_magnetic_atom": -1.6}, {"order": "spins opposed in half of the V–V pairs at 7.65 Å", "energy_meV_per_magnetic_atom": -1.2}, {"order": "parallel spins", "energy_meV_per_magnetic_atom": 0}, {"order": "no moments", "energy_meV_per_magnetic_atom": 3455}]}, "ground_state": {"method": "r²SCAN+U+rVV10", "program": "dft", "energy_above_hull_meV_per_atom": 46}, "notes_on_the_results": {"notes": ["By their coarse meshes of k-points, the list's energies can be several meV off.", "Spins are opposed in 2/3 of the V–V pairs at 7.65 Å and in none at 10.81 Å. The spins form alternating (100) layers, 5.4 Å apart. With its spins parallel, the net moment is 3.00 μB per formula unit, which counts the spin outside the spheres too. The spins lie 7.6 Å or more apart and hardly couple, so they would be paramagnetic at all but the lowest temperatures.", "This is the lowest state found from four collinear starts. The list's distances and energies, per V, are from rougher runs with fewer k-points, on the structure relaxed from parallel spins. With the full k-points, and relaxed only where that promised a gain, this state lies 1.6 meV per V below parallel spins. Relaxing this order promised next to no gain, so its structure is the one to which the parallel start relaxed. In the list, the state at +3455 is a metal."]}}